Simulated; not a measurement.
{"material": "P4₁2₁2 Ti₅Si₄(100) on P6₃/mcm Sc₅Si₃(0001)", "family": "joints between two conductors", "design": {"substrate": "Sc5Si3", "film": "Ti5Si4", "fit": 1}, "method": "One abrupt interface between two stoichiometric slabs in vacuum, at 0 K, with the film strained to the substrate. Indices are on the axes of each space group's standard setting. Each crystal was relaxed beforehand in r²SCAN+rVV10 in VASP. The learned potential PET-MAD ranked its faces and endings, and with D3 chose the arrangement, and but for magnetic metals and some other magnets set the film's thinning and inner displacements and each slab's far face, which DFT holds as they are. r²SCAN+rVV10 in our DFT code (PAW, 480 eV, dipole correction) relaxed up to 6 Å on each side of the interface, and the same atoms of each slab alone, for up to three pairs of endings. The values are those of the pair with the highest work of separation less the cost of its two cuts, which is the potential's less what the bare slabs gain in DFT.", "check_against_measurements": {"summary": "The works were compared with published values for 30 pairs. The 6 pairs of solid elements, whose values rest on estimated surface energies, were 0.27 J/m² off (root mean square), but the 24 of a metal on a carbide, nitride or boride, mostly measured as liquid drops and then raised by 28% (the median by which the solid metals' calculated surface energies exceed their liquids' measured surface tensions), were 1.3 J/m² too high on average, and their differences hardly beat predicting none (1.15 against 1.26 J/m²). The work functions of 41 faces, nearly all of elements, were 0.31 eV off, and 0.11 eV too low on average. Works between other compounds, and the distance, are unchecked. About a fifth of the library was added after this comparison: most of its magnets, ordered alloys and semimetals, every crystal of over 24 atoms, and those with Pr, Nd or a noble gas.", "properties": {"work of separation": {"bar": "missed, with an error in a change of 1.18 J/m², against a bar of 0.45 and 1.44 for predicting no change", "least_change_taken_as_resolved": "1.45 J/m²"}, "contact potential": {"bar": "missed, with an error in a change of 0.41 eV, against a bar of 0.30 and 0.82 for predicting no change", "least_change_taken_as_resolved": "0.45 eV"}}}, "warnings": ["Only those faces of Ti₅Si₄ that have small cells were tried, so it may have one of lower energy.", "Nothing tests how far the two crystals would react in time, or whether this interface could be grown. Other faces, endings or oxygen contents can give very different values."], "caution": "Some of these results are doubtful; see the notes after them.", "substrate": {"formula": "Sc5Si3", "space_group": "P6_3/mcm", "lattice_lengths_A": [7.882, 7.882, 5.826], "face": "(0001)", "cells_in_the_ending": 1, "outer_planes_before_relaxing": "Sc₂, Sc₃Si₃ at 1.5 Å, Sc₂ at 2.9 Å", "on_the_relaxed_bare_face": "each element's outermost atom lies at a depth of 0.0 Å for Sc and 1.3 Å for Si", "bare_work_function_eV": 2.47}, "film": {"formula": "Ti5Si4", "space_group": "P4_12_12", "lattice_lengths_A": [6.679, 6.679, 12.144], "face": "(100)", "cells_in_the_ending": 1, "outer_planes_before_relaxing": "Ti₃Si, Si₂ at 0.4 Å, TiSi₂ at 1.1 Å, Ti₂Si at 1.4 Å", "on_the_relaxed_bare_face": "each element's outermost atom lies at a depth of 0.0 Å for Ti and 0.0 Å for Si", "note": "The lattice lengths are the unstrained crystal's, and the bare levels the strained film's.", "bare_work_function_eV": 3.82}, "fit": "2 cells of Ti₅Si₄(100) on 3 of Sc₅Si₃(0001), with [011] along [1-100], in 161.4 Å² and 240 atoms; the film is strained by +2.2% and −2.6% in the plane and +0.1% along its normal", "values": {"work_of_separation_J_per_m2": 2.95, "shortest_distance_across_A": 2.46, "contact_potential_eV": 1.35}, "standard_errors": {}, "definitions": {"work_of_separation_J_per_m2": "The energy to part the interface into two relaxed slabs, with the film still strained.", "shortest_distance_across_A": "The shortest distance between an atom of the substrate and one of the film.", "contact_potential_eV": "The film's work function less the substrate's, on the bare faces that join."}, "search": ["the learned potential PET-MAD, with D3's dispersion, relaxed 120 placings of 9 pairs of endings, and has a work of separation of 3.15 J/m² for this one", "Sc₅Si₃ ends, before relaxing and in one cell of its face, in Sc₂, Sc₃Si₃ at 1.5 Å, Sc₂ at 2.9 Å", "Ti₅Si₄ ends, before relaxing and in one cell of its face, in Ti₃Si, Si₂ at 0.4 Å, TiSi₂ at 1.1 Å, Ti₂Si at 1.4 Å", "Ti₅Si₄ is chiral, and the search may have laid it in either hand"], "other_endings": ["in the same DFT with Sc₅Si₃ ending in Sc, Sc₃Si₃ at 1.5 Å, Sc₂ at 2.9 Å (the cut goes through a plane of Sc₂, and leaves it partly filled, with Sc) and Ti₅Si₄ ending in Si, Ti₂ at 0.3 Å, Ti₃Si at 1.3 Å, Si₂ at 1.7 Å (the cut goes through a plane of Ti₄Si, and leaves it partly filled, with Ti₂), which ranks 0.21 J/m² behind: contact potential +1.52 eV and work of separation 2.58 J/m², with a bare work function of 2.73 eV for Sc₅Si₃, a bare work function of 4.24 eV for Ti₅Si₄ and Si–Si nearest across (its joined cell's furthest atom, of Sc, moved 4.71 Å; less sure, for a rearranged joined cell and a slab that may have changed form)", "in the same DFT with Sc₅Si₃ ending in Sc₃Si₃, Sc₂ at 1.5 Å, Sc₃Si₃ at 2.9 Å and Ti₅Si₄ ending in Ti₂Si, Ti₂Si at 0.4 Å, Ti₃Si at 1.3 Å, Si₂ at 1.7 Å, which ranks 0.29 J/m² behind: contact potential −0.32 eV and work of separation 2.66 J/m², with a bare work function of 4.22 eV for Sc₅Si₃, a bare work function of 3.90 eV for Ti₅Si₄ and Si–Si nearest across (its joined cell's furthest atom, of Si, moved 0.90 Å)"], "bonding": "shortest distance across 2.46 Å (Si–Si, the film's atom first); contacts within 1.17 times their covalent radii and 0.7 Å of both atoms' shortest: Si–Si 0.6 per nm² at 2.46 Å, Ti–Si 3.7 per nm² at 2.52–2.93 Å, Si–Sc 16.1 per nm² at 2.58–3.14 Å, Ti–Sc 15.5 per nm² at 2.71–3.65 Å", "structure": {"cell_A": [[0.0, 13.653, 0.0], [-11.823, -6.826, 0.0], [0.0, 0.0, 38.4]], "symbols": "Sc Sc Sc Si Si Si Sc Sc Sc Sc Sc Si Si Si Sc Sc Sc Sc Sc Si Si Si Sc Sc Sc Sc Sc Si Si Si Sc Sc Sc Sc Sc Si Si Si Sc Sc Sc Sc Sc Si Si Si Sc Sc Sc Sc Sc Si Si Si Sc Sc Sc Sc Sc Si Si Si Sc Sc Sc Sc Sc Si Si Si Sc Sc Sc Sc Sc Si Si Si Sc Sc Sc Sc Sc Si Si Si Sc Sc Sc Sc Sc Si Si Si Sc Sc Si Ti Ti Ti Ti Si Si Ti Ti Ti Si Si Si Si Ti Ti Ti Si Si Ti Ti Ti Ti Si Si Ti Ti Ti Si Si Si Si Ti Ti Ti Si Si Ti Ti Ti Ti Si Si Ti Ti Ti Si Si Si Si Ti Ti Ti Si Si Ti Ti Ti Ti Si Si Ti Ti Ti Si Si Si Si Ti Ti Ti Si Si Ti Ti Ti Ti Si Si Ti Ti Ti Si Si Si Si Ti Ti Ti Si Si Ti Ti Ti Ti Si Si Ti Ti Ti Si Si Si Si Ti Ti Ti Si Si Ti Ti Ti Ti Si Si Ti Ti Ti Si Si Si Si Ti Ti Ti Si Si Ti Ti Ti Ti Si Si Ti Ti Ti Si Si Si Si Ti Ti Ti Si", "substrate_atoms": 96, "positions_from_the_learned_potential_A": [[-1.03, 1.79, 7.35], [-9.76, 6.82, 7.35], [-4.97, 5.04, 7.36], [-10.34, 4.25, 7.39], [-2.98, 0.0, 7.39], [-6.39, 2.57, 7.38], [-3.94, 2.28, 8.54], [-7.88, 4.55, 8.54], [-10.85, 5.15, 10.12], [-5.88, 6.83, 10.12], [-6.91, 1.68, 10.12], [-9.43, 2.68, 10.1], [-4.79, 0.0, 10.1], [-5.49, 4.15, 10.1], [-7.89, 4.55, 11.54], [-3.94, 2.28, 11.54], [-0.95, 1.68, 12.98], [-9.92, 6.84, 12.9], [-4.94, 5.14, 12.96], [-10.27, 4.12, 12.96], [-3.11, 0.03, 12.93], [-6.37, 2.67, 12.82], [-4.15, 2.22, 14.4], [-7.89, 4.33, 14.48], [-10.79, 5.17, 15.55], [-5.82, 6.8, 15.8], [-6.96, 1.82, 17.11], [-9.46, 2.68, 16.2], [-4.83, 0.06, 15.91], [-5.58, 4.06, 15.82], [-8.16, 5.18, 17.43], [-3.74, 2.38, 17.26], [-4.97, 8.62, 7.35], [-1.88, 6.82, 7.35], [-8.91, -1.78, 7.36], [-2.45, 4.25, 7.39], [-6.92, 6.83, 7.39], [-10.33, -4.25, 7.38], [-7.89, -4.55, 8.54], [-0.0, 4.55, 8.54], [-2.97, 5.15, 10.12], [-9.82, 0.0, 10.12], [-10.85, -5.14, 10.12], [-1.55, 2.68, 10.1], [-8.73, 6.83, 10.1], [-9.43, -2.68, 10.1], [-0.0, 4.55, 11.54], [-7.88, -4.55, 11.54], [-4.89, 8.47, 12.97], [-2.0, 6.84, 13.0], [-8.84, -1.64, 12.98], [-2.37, 4.11, 13.13], [-7.1, 6.81, 13.12], [-10.27, -4.11, 13.02], [-7.89, -4.42, 14.41], [-11.67, -2.26, 14.61], [-3.17, 5.26, 15.66], [-9.86, -0.18, 16.64], [-10.89, -5.25, 15.9], [-1.65, 2.85, 15.61], [-8.63, 6.86, 15.43], [-9.39, -2.93, 16.2], [-1.11, 4.92, 17.58], [-7.53, 8.81, 17.26], [-8.92, 1.79, 7.35], [-5.82, -0.0, 7.35], [-1.03, 11.87, 7.36], [-6.39, -2.58, 7.39], [-10.86, 0.0, 7.39], [-2.45, 9.4, 7.38], [-0.0, 9.1, 8.54], [-3.94, 11.37, 8.54], [-6.91, -1.68, 10.12], [-1.94, 0.0, 10.12], [-2.97, 8.51, 10.12], [-5.49, 9.5, 10.1], [-0.85, 6.83, 10.1], [-1.55, 10.98, 10.1], [-3.94, -2.27, 11.54], [-0.0, 9.1, 11.54], [-8.85, 1.64, 13.09], [-5.97, 0.0, 12.98], [-0.96, 12.01, 12.91], [-6.33, -2.68, 12.98], [-11.01, 0.0, 13.06], [-2.36, 9.53, 13.03], [-11.73, 2.28, 14.63], [-3.99, -2.19, 14.38], [-6.88, -1.7, 16.07], [-1.98, 0.06, 15.68], [-2.91, 8.55, 15.79], [-5.44, 9.53, 15.67], [-0.81, 6.87, 15.81], [-1.57, 11.09, 15.56], [-3.88, 11.31, 17.26], [-0.5, 11.66, 18.08], [-10.75, -5.85, 31.05], [-3.28, 2.08, 30.66], [-1.44, 4.8, 30.33], [-0.25, 12.52, 30.44], [-8.57, 6.56, 30.75], [-4.02, 4.48, 30.43], [-1.65, 7.61, 29.95], [-9.18, -4.21, 29.85], [-0.66, 2.03, 29.45], [-5.85, 6.18, 29.67], [-9.9, 4.71, 29.53], [-10.99, -2.44, 29.34], [-2.81, 3.45, 28.66], [-1.78, 11.1, 28.75], [-10.28, 7.08, 28.53], [-5.57, 3.44, 28.4], [-3.15, 5.99, 28.45], [-1.25, -0.2, 28.31], [-10.58, -4.21, 27.69], [-11.44, 4.77, 27.47], [-7.96, 5.44, 27.47], [-3.18, 1.38, 27.31], [-0.79, 4.09, 27.37], [-5.3, 5.69, 27.15], [-1.68, 6.32, 26.47], [-0.15, 0.94, 26.42], [-8.55, 8.51, 26.36], [-3.45, 4.22, 26.24], [-11.19, -1.11, 26.06], [-9.98, 6.16, 26.03], [-0.58, 10.37, 25.47], [-1.58, 2.75, 25.39], [-10.83, -3.46, 25.22], [-3.75, 7.01, 25.12], [-6.1, 4.43, 25.07], [-2.21, 0.44, 25.03], [-10.47, -5.81, 24.37], [-3.75, 2.28, 24.1], [-1.31, 5.0, 24.09], [-0.19, 12.48, 24.06], [-8.42, 6.39, 24.05], [-3.97, 4.77, 23.78], [-1.69, 7.54, 23.17], [-9.13, -4.13, 23.09], [-0.7, 1.93, 23.04], [-5.83, 6.24, 22.94], [-9.9, 4.74, 22.78], [-11.13, -2.55, 22.69], [-2.72, 3.51, 22.12], [-1.77, 11.14, 22.15], [-10.24, 7.08, 21.87], [-5.49, 3.48, 21.75], [-3.1, 6.05, 21.74], [-1.16, -0.21, 21.72], [-10.67, -4.25, 21.05], [-11.45, 4.72, 20.84], [-7.92, 5.48, 20.81], [-3.16, 1.37, 20.73], [-0.77, 4.1, 20.63], [-5.22, 5.72, 20.47], [-1.55, 6.41, 19.81], [-0.11, 0.78, 19.72], [-8.57, 8.59, 19.91], [-3.3, 4.24, 19.6], [-11.01, -1.04, 19.24], [-9.99, 6.06, 19.23], [-2.21, 9.53, 18.35], [-1.48, 2.54, 18.67], [-10.73, -3.58, 18.56], [-3.75, 7.14, 18.64], [-5.57, 4.59, 18.28], [-2.34, 0.19, 18.4], [-4.84, -2.43, 31.05], [-9.19, -1.34, 30.66], [-7.35, 1.39, 30.33], [-6.16, 9.1, 30.44], [-2.66, 9.97, 30.75], [-9.93, 1.07, 30.43], [-7.56, 4.2, 29.95], [-3.27, -0.8, 29.85], [-6.57, -1.38, 29.45], [-11.77, 2.77, 29.67], [-3.99, 8.12, 29.53], [-5.07, 0.97, 29.34], [-8.72, 0.04, 28.66], [-7.69, 7.69, 28.75], [-4.37, 10.49, 28.53], [-11.48, 0.02, 28.4], [-9.07, 2.58, 28.45], [-7.16, -3.62, 28.31], [-4.67, -0.79, 27.69], [-5.53, 8.18, 27.47], [-2.05, 8.85, 27.47], [-9.09, -2.03, 27.31], [-6.71, 0.67, 27.37], [-11.21, 2.28, 27.15], [-7.59, 2.91, 26.47], [-6.06, -2.47, 26.42], [-2.64, 11.92, 26.36], [-9.36, 0.8, 26.24], [-5.28, 2.3, 26.06], [-4.07, 9.57, 26.03], [-6.49, 6.95, 25.47], [-7.49, -0.67, 25.39], [-4.92, -0.05, 25.22], [-9.66, 3.6, 25.12], [-0.19, 7.84, 25.07], [-8.12, -2.98, 25.03], [-4.55, -2.39, 24.37], [-9.66, -1.14, 24.1], [-7.22, 1.59, 24.09], [-6.1, 9.07, 24.06], [-2.51, 9.8, 24.05], [-9.88, 1.36, 23.78], [-7.59, 4.13, 23.12], [-3.24, -0.7, 23.09], [-6.65, -1.46, 23.04], [-11.74, 2.82, 22.95], [-4.01, 8.17, 22.78], [-5.22, 0.9, 22.68], [-8.68, 0.13, 22.11], [-7.68, 7.73, 22.12], [-4.4, 10.53, 21.95], [-11.42, 0.02, 21.76], [-9.05, 2.63, 21.66], [-7.09, -3.58, 21.67], [-4.83, -0.79, 21.07], [-5.58, 8.18, 20.79], [-2.11, 8.86, 20.94], [-9.18, -2.01, 20.84], [-6.77, 0.74, 20.64], [-11.31, 2.26, 20.44], [-7.49, 3.11, 19.64], [-6.15, -2.42, 19.65], [-2.77, 11.94, 20.0], [-9.34, 0.92, 19.57], [-5.19, 2.33, 19.38], [-4.17, 9.7, 19.51], [-6.55, 6.89, 18.8], [-7.52, -0.49, 18.49], [-4.93, -0.09, 18.57], [-9.87, 3.39, 18.71], [-0.22, 8.03, 18.22], [-8.4, -2.69, 18.43]], "relaxed_positions_A": [[-1.03, 1.79, 7.35], [-9.76, 6.82, 7.35], [-4.97, 5.04, 7.36], [-10.34, 4.25, 7.39], [-2.98, 0.0, 7.39], [-6.39, 2.57, 7.38], [-3.94, 2.28, 8.54], [-7.88, 4.55, 8.54], [-10.85, 5.15, 10.12], [-5.88, 6.83, 10.12], [-6.91, 1.68, 10.12], [-9.43, 2.68, 10.1], [-4.79, 0.0, 10.1], [-5.49, 4.15, 10.1], [-7.89, 4.55, 11.54], [-3.94, 2.28, 11.54], [-0.95, 1.66, 12.97], [-9.92, 6.83, 12.95], [-4.95, 5.14, 12.98], [-10.27, 4.1, 13.02], [-3.12, 0.03, 12.93], [-6.38, 2.67, 12.83], [-4.18, 2.21, 14.4], [-7.96, 4.27, 14.52], [-10.79, 5.13, 15.66], [-5.83, 6.79, 15.81], [-6.91, 1.85, 17.2], [-9.72, 2.56, 16.75], [-4.88, 0.06, 15.95], [-5.61, 4.06, 15.84], [-8.08, 5.16, 17.52], [-3.67, 2.39, 17.29], [-4.97, 8.62, 7.35], [-1.88, 6.82, 7.35], [-8.91, -1.78, 7.36], [-2.45, 4.25, 7.39], [-6.92, 6.83, 7.39], [-10.33, -4.25, 7.38], [-7.89, -4.55, 8.54], [-0.0, 4.55, 8.54], [-2.97, 5.15, 10.12], [-9.82, 0.0, 10.12], [-10.85, -5.14, 10.12], [-1.55, 2.68, 10.1], [-8.73, 6.83, 10.1], [-9.43, -2.68, 10.1], [-0.0, 4.55, 11.54], [-7.88, -4.55, 11.54], [-4.9, 8.45, 13.0], [-2.0, 6.83, 13.03], [-8.86, -1.68, 12.9], [-2.35, 4.08, 13.22], [-7.12, 6.79, 13.14], [-10.27, -4.1, 12.95], [-7.99, -4.43, 14.44], [-11.59, -2.29, 14.62], [-3.18, 5.26, 15.75], [-9.85, -0.33, 16.83], [-11.02, -5.34, 16.32], [-1.69, 2.88, 15.51], [-8.68, 6.82, 15.5], [-9.4, -3.01, 16.32], [-1.01, 4.91, 17.59], [-7.58, 8.76, 17.29], [-8.92, 1.79, 7.35], [-5.82, -0.0, 7.35], [-1.03, 11.87, 7.36], [-6.39, -2.58, 7.39], [-10.86, 0.0, 7.39], [-2.45, 9.4, 7.38], [-0.0, 9.1, 8.54], [-3.94, 11.37, 8.54], [-6.91, -1.68, 10.12], [-1.94, 0.0, 10.12], [-2.97, 8.51, 10.12], [-5.49, 9.5, 10.1], [-0.85, 6.83, 10.1], [-1.55, 10.98, 10.1], [-3.94, -2.27, 11.54], [-0.0, 9.1, 11.54], [-8.87, 1.66, 12.83], [-5.95, -0.01, 12.97], [-0.99, 11.99, 12.94], [-6.34, -2.7, 13.01], [-11.0, -0.01, 13.03], [-2.36, 9.52, 13.06], [-11.65, 2.24, 14.66], [-4.0, -2.2, 14.42], [-6.85, -1.78, 16.2], [-2.04, 0.03, 15.69], [-2.89, 8.53, 15.79], [-5.47, 9.51, 15.69], [-0.77, 6.84, 15.83], [-1.58, 11.05, 15.62], [-3.9, 11.25, 17.32], [-0.46, 11.61, 18.19], [-10.69, -5.77, 31.14], [-3.21, 2.15, 30.74], [-1.38, 4.88, 30.41], [-0.19, 12.59, 30.52], [-8.51, 6.63, 30.83], [-3.96, 4.55, 30.52], [-1.59, 7.68, 30.03], [-9.12, -4.14, 29.93], [-0.6, 2.1, 29.54], [-5.79, 6.26, 29.75], [-9.84, 4.78, 29.61], [-10.92, -2.37, 29.42], [-2.74, 3.52, 28.74], [-1.72, 11.17, 28.83], [-10.21, 7.15, 28.61], [-5.5, 3.51, 28.49], [-3.09, 6.07, 28.53], [-1.19, -0.13, 28.39], [-10.52, -4.13, 27.77], [-11.38, 4.84, 27.55], [-7.9, 5.51, 27.55], [-3.12, 1.45, 27.39], [-0.73, 4.16, 27.45], [-5.24, 5.76, 27.23], [-1.62, 6.4, 26.55], [-0.08, 1.01, 26.5], [-8.49, 8.58, 26.44], [-3.39, 4.29, 26.32], [-11.13, -1.04, 26.14], [-9.92, 6.23, 26.12], [-0.52, 10.44, 25.55], [-1.51, 2.82, 25.47], [-10.77, -3.39, 25.3], [-3.69, 7.08, 25.2], [-6.04, 4.5, 25.15], [-2.15, 0.51, 25.11], [-10.4, -5.74, 24.46], [-3.69, 2.35, 24.19], [-1.25, 5.07, 24.17], [-0.13, 12.55, 24.15], [-8.36, 6.46, 24.13], [-3.91, 4.85, 23.86], [-1.62, 7.6, 23.24], [-9.06, -4.05, 23.16], [-0.65, 2.0, 23.13], [-5.77, 6.31, 23.01], [-9.84, 4.81, 22.86], [-11.07, -2.46, 22.78], [-2.68, 3.57, 22.17], [-1.71, 11.2, 22.2], [-10.19, 7.15, 21.96], [-5.43, 3.53, 21.83], [-3.04, 6.12, 21.8], [-1.1, -0.15, 21.8], [-10.62, -4.17, 21.15], [-11.37, 4.82, 20.92], [-7.89, 5.55, 20.85], [-3.1, 1.41, 20.79], [-0.71, 4.18, 20.72], [-5.16, 5.76, 20.52], [-1.5, 6.48, 19.83], [-0.06, 0.88, 19.82], [-8.51, 8.67, 19.99], [-3.23, 4.29, 19.64], [-10.98, -0.95, 19.33], [-9.94, 6.26, 19.25], [-2.18, 9.48, 18.34], [-1.41, 2.6, 18.75], [-10.67, -3.47, 18.69], [-3.72, 7.17, 18.69], [-5.44, 4.67, 18.27], [-2.21, 0.25, 18.43], [-4.78, -2.36, 31.14], [-9.12, -1.26, 30.74], [-7.29, 1.46, 30.41], [-6.1, 9.18, 30.52], [-2.6, 10.04, 30.83], [-9.87, 1.14, 30.52], [-7.5, 4.27, 30.03], [-3.21, -0.73, 29.93], [-6.51, -1.31, 29.54], [-11.7, 2.84, 29.75], [-3.92, 8.2, 29.61], [-5.01, 1.04, 29.42], [-8.66, 0.11, 28.74], [-7.63, 7.76, 28.83], [-4.3, 10.56, 28.61], [-11.42, 0.09, 28.49], [-9.0, 2.65, 28.53], [-7.1, -3.54, 28.39], [-4.6, -0.72, 27.77], [-5.46, 8.25, 27.55], [-1.99, 8.92, 27.55], [-9.03, -1.96, 27.39], [-6.64, 0.74, 27.45], [-11.15, 2.35, 27.23], [-7.53, 2.98, 26.55], [-6.0, -2.4, 26.5], [-2.58, 11.99, 26.44], [-9.3, 0.87, 26.32], [-5.22, 2.37, 26.14], [-4.01, 9.64, 26.12], [-6.43, 7.02, 25.55], [-7.42, -0.6, 25.47], [-4.86, 0.02, 25.3], [-9.6, 3.67, 25.2], [-0.13, 7.92, 25.15], [-8.06, -2.9, 25.11], [-4.49, -2.32, 24.46], [-9.6, -1.07, 24.19], [-7.16, 1.66, 24.17], [-6.04, 9.14, 24.15], [-2.45, 9.87, 24.13], [-9.82, 1.43, 23.86], [-7.53, 4.19, 23.19], [-3.18, -0.64, 23.15], [-6.59, -1.4, 23.1], [-11.69, 2.89, 23.03], [-3.94, 8.23, 22.85], [-5.17, 0.97, 22.74], [-8.61, 0.19, 22.16], [-7.62, 7.8, 22.19], [-4.33, 10.59, 22.02], [-11.37, 0.09, 21.84], [-9.0, 2.7, 21.72], [-7.02, -3.52, 21.73], [-4.77, -0.72, 21.12], [-5.5, 8.22, 20.87], [-2.04, 8.91, 20.98], [-9.12, -1.95, 20.87], [-6.7, 0.8, 20.68], [-11.28, 2.34, 20.5], [-7.36, 3.19, 19.75], [-6.06, -2.38, 19.67], [-2.72, 12.02, 20.04], [-9.3, 1.03, 19.56], [-5.1, 2.39, 19.44], [-4.08, 9.74, 19.59], [-6.5, 6.94, 18.88], [-7.47, -0.46, 18.58], [-4.84, -0.04, 18.6], [-9.73, 3.69, 19.09], [-0.08, 8.09, 18.22], [-8.3, -2.7, 18.5]], "largest_force_eV_per_A": 0.062}, "notes_on_the_results": {"warnings": ["The joined cell has rearranged, moving an atom of Sc in Sc₅Si₃ by 2.7 Å and an atom of Si in Ti₅Si₄ by 2.0 Å, and another search could end elsewhere."]}, "run_times": ["structure search with the learned potential PET-MAD and D3 (240 atoms): 1,422 s on 16 vCPUs (AMD EPYC).", "r²SCAN+rVV10 relaxation of a slab in our DFT code, 9 runs (96 to 240 atoms): 114 to 1,072 s each on 16 vCPUs (AMD EPYC, Intel Xeon).", "r²SCAN+rVV10 single point of a slab in our DFT code, 4 runs (144 to 240 atoms): 79 to 1,073 s each on 60 vCPUs (AMD EPYC, Intel Xeon).", "r²SCAN+rVV10 single point of a slab in our DFT code, 5 runs (96 to 144 atoms): 130 to 325 s each on 16 vCPUs (AMD EPYC, Intel Xeon)."]}